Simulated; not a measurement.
{"formula": "Cs2BaNb2O7", "space_group": "C2/m", "property": "effective masses", "method": {"name": "r²SCAN without spin–orbit coupling or phonons, as the bare bands' conductivity masses, averaged over each edge's carriers at 300 K", "program": "The DFT code and BoltzTraP2 26.3.1", "known_error": "We have no test on bands as narrow as its holes', whose masses depend strongly on the functional, and whose real carriers often hop as small polarons, while in our tests the electrons' masses of 12 semiconductors were 8% off HSE06's."}, "notes": ["A carrier's mass is the harmonic mean over directions.", "The distance to the next band is the least at one k-point, among the states within 0.1 eV of the edge.", "Values are capped at 50 mₑ. A heavier mass is only rough, and the interpolation's noise can make it far too light.", "Coordinates of k are in the reciprocal axes of the conventional cell.", "The remaining notes are on the crystal's structure and ground state.", "The gap in r²SCAN is typically 20 to 30% too narrow, by our tests."], "values": {"electron_mass_mₑ": 0.79, "electron_masses_by_direction_mₑ": {"along a": 0.46, "along b": 0.62, "normal to the ab plane": "over 50"}, "electron_density_of_states_mass_mₑ": 1.6, "effective_density_of_conduction_states_at_300_K_per_cm3": 4.9e+19, "conduction_bottom_at": "Γ", "distance_to_the_next_conduction_band_eV": 0.07, "hole_mass_mₑ": 3.4, "hole_masses_by_direction_mₑ": {"along a": 2.2, "along b": 2.4, "normal to the ab plane": "over 50"}, "hole_density_of_states_mass_mₑ": 6.6, "effective_density_of_valence_states_at_300_K_per_cm3": 4.3e+20, "valence_top_at": "zone-boundary point k = (0, 1, 0)", "distance_to_the_next_valence_band_eV": 0.0}, "structure": {"cell": {"a": 5.794, "b": 5.781, "c": 12.295, "beta": 103.34}, "sites": [["Cs", "4i", 0.1928, 0, 0.3811], ["Ba", "2a", 0, 0, 0], ["Nb", "4i", 0.3927, 0, 0.8217], ["O", "2b", 0, 0.5, 0], ["O", "4i", 0.3402, 0, 0.6687], ["O", "8j", 0.1741, 0.2482, 0.834]], "relaxed_in": "r²SCAN", "starting_structure": "a calculated one from the Alexandria database"}, "ground_state": {"method": "r²SCAN", "program": "dft", "energy_above_hull_meV_per_atom": 0, "magnetic_order": "none"}, "notes_on_the_results": {"notes": ["Electrons, whose edge lies at Γ: 0.46 mₑ along a, 0.62 along b and 62000 normal to the ab plane, with a harmonic mean of 0.79. Their density-of-states mass, with all bands and valleys, is 1.57 mₑ. At the edge's own wavevector, the next band lies 0.08 eV higher. Among the states within 0.1 eV of the edge, that vertical distance falls to about 0.07 eV.", "Holes, whose edge lies at the zone-boundary point k = (0, 1, 0): 2.22 mₑ along a, 2.37 along b and 650 normal to the ab plane, with a harmonic mean of 3.43. Their density-of-states mass, with all bands and valleys, is 6.60 mₑ. At the edge's own wavevector, the next band lies 0.01 eV lower. Among the states within 0.1 eV of the edge, that vertical distance falls to zero."]}, "run_times": {"this_property": ["r²SCAN single point with band energies, 5 runs (12 atoms, 48 k-points): from 7 s (bands at 86 k-points) to 25 s (bands at 320 k-points) on 16 vCPUs (Intel Xeon), summing to 72 s.", "r²SCAN single point with band energies (12 atoms, 48 k-points, bands at 1 k-point): 11 s on 4 vCPUs (Intel Xeon).", "BoltzTraP2, band interpolation and Boltzmann transport (12 atoms, 7 bands, 599 irreducible k-points): 5 s on 4 vCPUs (AMD EPYC).", "Together these used 20 vCPU-minutes."]}}